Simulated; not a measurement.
{"formula": "Pb2TcBr8", "space_group": "C2/m", "property": "effective masses", "method": {"name": "r²SCAN+rVV10 without spin–orbit coupling or phonons, as the bare bands' conductivity masses, averaged over each edge's carriers at 300 K", "program": "The DFT code and BoltzTraP2 26.3.1"}, "notes": ["The layers lie in the bc plane.", "A carrier's mass is the harmonic mean over directions.", "The distance to the next band is the least at one k-point, among the states within 0.1 eV of the edge.", "Spin–orbit coupling on its heavy atoms can change the masses markedly.", "The moments are held in their order, which a real crystal may have lost at 300 K. Another order, even of nearly the same energy, can halve or double a heavy mass.", "The remaining notes are on the crystal's structure and ground state.", "Without a U, the gap in r²SCAN+rVV10 of a compound with moments on an open d shell can be several times too narrow.", "r²SCAN+rVV10 can choose the wrong magnetic order, or give one to a crystal that really has none."], "caution": "Some of these results are doubtful; see the notes after them.", "structure": {"cell": {"a": 11.995, "b": 8.057, "c": 7.568, "beta": 88.96}, "sites": [["Pb", "4h", 0, -0.248, 0.5], ["Tc", "2a", 0, 0, 0], ["Br", "4i", 0.1392, 0, 0.745], ["Br", "4i", 0.3491, 0, 0.3874], ["Br", "8j", 0.1149, 0.2237, 0.1424]], "relaxed_in": "r²SCAN+rVV10", "starting_structure": "a calculated one from the Alexandria database"}, "values": {"electron_mass_mₑ": 10, "electron_masses_by_direction_mₑ": {"at 17° from [10−1]": 5.8, "along b": 16, "at 8° from [101]": 16}, "electron_mass_within_layers_mₑ": 11, "electron_density_of_states_mass_mₑ": 7.3, "effective_density_of_conduction_states_at_300_K_per_cm3": 4.9e+20, "distance_to_the_next_conduction_band_of_its_spin_eV": 0.0, "hole_mass_mₑ": 2.4, "hole_masses_by_direction_mₑ": {"at 2° from the normal to the ab plane": 0.93, "at 2° from a": 11, "along b": 13}, "hole_mass_within_layers_mₑ": 1.7, "hole_density_of_states_mass_mₑ": 6.1, "effective_density_of_valence_states_at_300_K_per_cm3": 3.7e+20, "distance_to_the_next_valence_band_of_its_spin_eV": 0.01}, "ground_state": {"method": "r²SCAN+rVV10", "program": "dft", "energy_above_hull_meV_per_atom": 31, "magnetic_order": "antiferromagnetic"}, "notes_on_the_results": {"notes": ["The magnetic cell is twice as large as the crystal's primitive cell. That folds the bands, so the next band can be the same one, brought from another wavevector."], "on_the_method": {"known_error": "We have no test on magnets or on bands as narrow as its electrons', whose masses depend strongly on the functional, and whose real carriers often hop as small polarons."}}, "run_times": {"this_property": ["r²SCAN+rVV10 single point with band energies, 6 runs (22 atoms, 72 k-points, spin-polarised): from 47 s (bands at 1 k-point) to 3.8 min (bands at 264 k-points) on 16 vCPUs (Intel Xeon), summing to 14 min.", "BoltzTraP2, band interpolation and Boltzmann transport (22 atoms, 16 bands, 564 irreducible k-points): 11 s on 4 vCPUs (AMD EPYC).", "Together these used 3.6 vCPU-hours."]}}